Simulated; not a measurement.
{"formula": "Rb3PtP2", "space_group": "C2/c", "property": "relaxed structure and formation energy", "method": {"name": "r²SCAN+rVV10", "program": "our DFT code"}, "notes": ["A learned potential took the relaxation's first steps, and DFT finished it. No distortion of lower symmetry was looked for, except any that an order of spins or orbitals brings, so the crystal may be unstable against one.", "The values with spin–orbit coupling rest on a further run, with no atom moved. All the others leave it out. In our tests on six compounds, our DFT code and VASP differed by 0.01 eV per atom on average in the coupling's effect on the formation energy.", "The hull is built from a list of measured and predicted phases of these elements, in the same method. Most of those were relaxed by a learned potential and then loosely by DFT, which in a few left the potential's cell as it was.", "In our tests the cohesive energies of 22 transition metals missed by 0.4 eV per atom on average, and a compound carries its elements' errors in proportion.", "The states at the Fermi level are averaged over about 0.1 eV.", "A label such as Rb1 counts that element's sites, in the structure's order.", "The formation energy is relative to bcc Rb, fcc Pt and black P (measured enthalpies usually start from red P or else from white P, which lies higher).", "Our list of phases has no other structure of this formula, so none was compared."], "structure": {"cell": {"a": 10.055, "b": 10.011, "c": 7.414, "beta": 91.75}, "sites": [["Rb", "4e", 0, 0.1101, 0.25], ["Rb", "8f", 0.1706, 0.4367, 0.481], ["Pt", "4e", 0, 0.7681, 0.25], ["P", "8f", 0.2127, 0.2363, 0.8606]], "relaxed_in": "r²SCAN+rVV10", "before_relaxation": {"source": "a calculated one from the Alexandria database", "space_group": "C2/c", "cell": {"a": 10.291, "b": 10.163, "c": 7.498, "beta": 92.68}, "sites": [["Rb", "4e", 0, 0.1117, 0.25], ["Rb", "8f", 0.1727, 0.4374, 0.479], ["Pt", "4e", 0, 0.7643, 0.25], ["P", "8f", 0.212, 0.2378, 0.86]]}}, "values": {"formation_energy_eV_per_atom": -0.516, "energy_above_hull_meV_per_atom": 53, "cohesive_energy_eV_per_atom": 3.13, "band_gap_eV": 0.0, "states_at_fermi_level_per_eV_per_atom": 0.13, "unenhanced_sommerfeld_coefficient_mJ_per_K2_per_mol_of_atoms": 0.3, "density_g_per_cm3": 4.57, "volume_Å3_per_atom": 31.08, "magnetic_order": "none", "formation_energy_with_spin_orbit_eV_per_atom": -0.501, "band_gap_with_spin_orbit_eV": 0.0, "states_at_fermi_level_with_spin_orbit_per_eV_per_atom": 0.13, "dimensions_of_bonding": 3, "is_polar": false, "nearest_neighbours_Å": {"P–P": 2.19, "Pt–P": 2.27, "Rb–P": 3.31}, "neighbours": {"Rb1": "4 P (2 at 3.40 and 2 at 3.86 Å), 1 Pt at 3.42 Å and 2 Rb at 3.84 Å [RbP₄, all to one side, with angles of 34, 122, 126 and 142°; 2 more P at 4.14 Å]", "Rb2": "4 P at 3.31 to 3.47 Å and 1 Pt at 3.37 Å [RbP₄, all to one side, with angles of 37 to 139°]", "Pt": "2 P at 2.27 Å (178° apart)", "P": "1 P at 2.19 Å, 1 Pt at 2.27 Å (P–P–Pt 129°) and 6 Rb at 3.31 to 3.86 Å"}, "shortest_distances_of_other_pairs_Å": {"Rb–Rb": 3.68}, "lowest_mixture_of_other_formulas": [{"formula": "Rb2PtP", "space_group": "P-3m1", "share_of_atoms": 0.5, "formation_energy_eV_per_atom": -0.574, "structure_is_by_analogy": true}, {"formula": "Rb5P4", "space_group": "C2/m", "share_of_atoms": 0.375, "formation_energy_eV_per_atom": -0.521, "structure_is_by_analogy": true}, {"formula": "RbPtP", "space_group": "P2_1/c", "share_of_atoms": 0.125, "formation_energy_eV_per_atom": -0.687, "structure_is_from": "Alexandria"}], "energy_above_that_mixture_meV_per_atom": 53}, "notes_on_the_results": {"notes": ["The relaxed crystal is itself among the listed phases, one from Alexandria.", "No lower state came from starting with parallel or opposed spins. The first, coarse run had moments, which died in the relaxation.", "It has no gap, as the valence and conduction bands overlap, by at least 0.21 eV.", "With spin–orbit coupling it has no gap, as the valence and conduction bands overlap by at least 0.19 eV. Without it there is none, as they overlap by at least 0.21 eV. The two overlaps come from different k-points, so a change in them needn't all be the coupling's."], "on_the_method": {"known_error": "On compounds with a large volume per atom in our tests, it missed measured formation enthalpies by 0.06 eV per atom and volumes by 1.7% on average. Its competing phases and elements may have used any of our builds. Put on one zero, their energies agreed within 0.13 meV per atom in nine of ten, but about one magnetic run in fifty ended in another state."}}, "run_times": {"relaxation_and_ground_state": ["The learned potential PET-MAD, first guess at the structure, which DFT may not use (12 atoms): 16 s on 4 vCPUs (AMD EPYC).", "Our DFT code, r²SCAN+rVV10 single point (12 atoms, 32 k-points, spin-polarised): 21 s on 4 vCPUs (Intel Xeon).", "Our DFT code, r²SCAN+rVV10 single point, 12 runs: from 4 s (12 atoms, 96 k-points, light settings) to 20 s (24 atoms, 54 k-points, spin-polarised, light settings) on 16 vCPUs, summing to 2.2 min.", "Our DFT code, r²SCAN+rVV10 relaxation, 2 runs (12 atoms, 108 k-points, spin-polarised, 6 steps): 14 to 16 s each on 16 vCPUs (AMD EPYC).", "Our DFT code, r²SCAN+rVV10 single point with band energies, 2 runs (12 atoms, 54 k-points): 5 s (bands at 15 k-points) and 9 s (bands at 115 k-points) on 16 vCPUs (AMD EPYC).", "Our DFT code, r²SCAN+rVV10 single point with density of states (12 atoms, 48 k-points, 384-point k-mesh for the density of states): 14 s on 16 vCPUs (AMD EPYC).", "Our DFT code, r²SCAN+rVV10+SOC single point with density of states (12 atoms, 48 k-points, 384-point k-mesh for the density of states): 1.9 min on 16 vCPUs (AMD EPYC).", "Our DFT code, r²SCAN+rVV10+SOC single point with band energies (12 atoms, 48 k-points, bands at 10 k-points): 12 s on 16 vCPUs (AMD EPYC).", "Together these used 88 vCPU-minutes."]}}